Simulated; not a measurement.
{"formula": "Y2ZnPdO6", "space_group": "P2_1/c", "property": "spin–orbit splittings at the band edges", "method": {"name": "r²SCAN with spin–orbit coupling", "program": "dft", "known_error": "In our tests on 11 semiconductors with no atom heavier than tellurium, r²SCAN's split-off energies were typically 5% under the measured ones (in Carrier and Wei, arXiv:cond-mat/0403409), while its gaps are usually too narrow, and its spin splittings have had only one test against measurement (Sakano et al., arXiv:1205.3005)."}, "notes": ["The bands, and so the gap, were made self-consistent with spin–orbit coupling, with no atom moved.", "The crystal has an inversion, which with time reversal keeps every level twofold, so no band's spins are split.", "Coordinates of k are in the reciprocal axes of the conventional cell.", "The remaining notes are on the crystal's structure and ground state.", "The gap of an oxide of Zn, Cd, In or tetravalent Sn in r²SCAN is often half the real one."], "structure": {"cell": {"a": 5.298, "b": 5.687, "c": 9.269, "beta": 124.82}, "sites": [["Y", "4e", 0.2715, 0.0766, 0.749], ["Zn", "2a", 0, 0, 0], ["Pd", "2d", 0.5, 0, 0.5], ["O", "4e", 0.1323, 0.0454, 0.2529], ["O", "4e", 0.249, 0.6895, 0.0583], ["O", "4e", 0.3796, 0.1988, 0.0614]], "relaxed_in": "r²SCAN", "starting_structure": "a calculated one from the Alexandria database"}, "values": {"r²SCAN_gap_without_the_coupling_eV": 1.82, "r²SCAN_gap_with_the_coupling_eV": 1.82, "valence_top_at": "zone-boundary point k = (0.5, 0.5, −0.5)", "conduction_bottom_at": "zone-boundary point k = (0.5, 0.5, −0.5)", "valence_spin_splitting_meV": 0, "valence_spin_splitting_coefficient_α_eV_Å": 0, "conduction_spin_splitting_meV": 0, "conduction_spin_splitting_coefficient_α_eV_Å": 0}, "ground_state": {"method": "r²SCAN", "program": "dft", "energy_above_hull_meV_per_atom": 24, "magnetic_order": "none"}, "notes_on_the_results": {"notes": ["Without the coupling, neither edge is a threefold level that lies clear of the other bands, so no split-off energy is given."]}, "run_times": {"this_property": ["r²SCAN+SOC single point with band energies (20 atoms, 48 k-points, with a search for the band edges over many further k-points): 20 s on 16 vCPUs (AMD EPYC)."]}}